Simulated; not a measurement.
{"material": "amorphous Si₅₀Ta₅₀ oxide", "nominal_atomic_percent": {"O": 69.23, "Si": 15.38, "Ta": 15.38}, "how_its_cells_were_made": "The learned potential PET-MAD-S 1.6 cooled 6 melts of about 104 atoms (starting temperature 4300 to 4500 K) at 94 to 99 K/ps, with its pressure corrected to DFT's, to 45% of their starting temperature, and then to 300 K in a few ps. VASP, in r²SCAN+rVV10 without spin, then relaxed each glass's atoms and volume at 0 K. Springs kept the hot anions from pairing. So fast a quench leaves more disorder than a real glass has, and the composition may really crystallise or unmix.", "cell": "Number 6 of 6. One cell's values scatter about the glass's.", "atoms_in_the_cell": {"O": 72, "Si": 16, "Ta": 16}, "structure": {"method": "A learned potential's quench, last relaxed in r²SCAN+rVV10 by our DFT code.", "cubic_cell_side_angstrom": 11.408, "positions_angstrom": {"O": [[1.4, 3.92, 8.99], [4.74, 0.56, 4.2], [5.74, 3.21, 11.29], [4.78, 7.87, 8.89], [9.11, 6.78, 6.83], [8.35, 1.54, 6.84], [11.31, 5.46, 11.12], [7.08, 9.27, 8.41], [8.07, 2.21, 1.83], [11.37, 8.17, 0.45], [10.36, 10.59, 0.17], [5.2, 11.39, 8.47], [1.97, 5.91, 5.24], [6.53, 2.89, 8.56], [3.13, 5.93, 9.54], [3.84, 3.41, 9.59], [6.77, 11.04, 6.34], [11.15, 2.58, 7.29], [2.94, 9.04, 0.48], [5.29, 1.96, 2.11], [8.31, 4.01, 11.08], [11.08, 1.19, 5.1], [5.98, 8.07, 6.44], [6.85, 8.39, 1.78], [2.07, 6.6, 0.76], [6.41, 5.18, 1.33], [4.51, 5.02, 5.03], [3.19, 3.43, 0.82], [11.03, 7.84, 4.43], [4.03, 7.39, 2.43], [3.98, 1.22, 10.95], [4.85, 7.09, 0.03], [6.46, 3.89, 3.64], [5.2, 10.28, 10.95], [3.68, 7.01, 6.67], [1.69, 8.35, 2.64], [1.21, 4.27, 2.5], [7.43, 0.59, 9.29], [10.84, 5.1, 4.32], [9.18, 4.15, 6.33], [6.2, 6.47, 3.62], [10.05, 1.87, 10.86], [6.31, 10.91, 2.38], [3.92, 9.58, 7.12], [0.22, 10.5, 3.19], [2.93, 10.44, 9.47], [2.92, 0.56, 7.27], [0.06, 7.73, 6.98], [6.97, 5.37, 5.9], [5.14, 1.86, 6.49], [1.76, 1.71, 2.38], [7.92, 5.16, 8.42], [8.0, 9.76, 11.05], [0.63, 2.87, 0.36], [5.65, 5.51, 9.64], [8.78, 7.13, 0.04], [3.77, 11.2, 1.83], [9.93, 8.26, 9.15], [3.21, 4.52, 7.24], [10.61, 1.35, 2.26], [9.1, 2.5, 4.17], [1.5, 0.17, 0.07], [8.69, 0.01, 3.25], [7.64, 9.11, 4.49], [9.45, 8.99, 2.1], [2.27, 2.28, 4.89], [0.1, 5.14, 7.09], [9.27, 9.31, 6.82], [10.08, 4.17, 1.76], [2.3, 11.16, 4.77], [10.28, 4.05, 9.28], [11.23, 6.46, 2.16]], "Si": [[9.98, 8.04, 7.54], [0.46, 6.62, 0.63], [11.13, 4.91, 2.74], [4.54, 6.65, 9.93], [0.02, 3.91, 8.16], [5.0, 0.41, 2.62], [8.27, 5.37, 6.86], [4.14, 2.78, 11.04], [3.38, 5.58, 6.03], [2.77, 7.86, 1.54], [6.06, 5.19, 4.57], [2.9, 4.47, 8.84], [3.68, 10.83, 8.13], [9.11, 1.52, 2.9], [4.61, 8.13, 7.3], [1.75, 3.09, 1.52]], "Ta": [[3.51, 1.14, 5.54], [1.01, 0.74, 3.89], [11.26, 8.68, 2.81], [11.18, 0.76, 0.47], [10.25, 3.79, 11.19], [5.76, 6.92, 1.78], [7.4, 9.35, 6.46], [3.32, 10.83, 11.35], [6.96, 4.22, 9.75], [6.55, 3.31, 1.82], [7.78, 9.77, 2.79], [9.74, 2.37, 5.99], [6.52, 1.21, 7.58], [9.57, 8.62, 11.02], [0.21, 6.32, 5.64], [6.7, 10.39, 9.86]]}}, "density": {"method": "The volume that VASP's r²SCAN+rVV10 gave after the learned potential's quench.", "known_error": "It was 4% from the measured density (root mean square) in 45 oxide glasses and dense films.", "g_per_cm3": 5.03}, "thermal_conductivity": {"method": "Calculated by the harmonic theory of Allen and Feldman, in r²SCAN+rVV10 without spin, by our plane-wave PAW DFT code. That relaxed the cell's atoms again at its volume, to 0.003 eV/Å, and found its force constants by perturbation theory, at 500 eV and Γ. They were interpolated to 4×4×4 wavevectors, with the long-ranged forces of the Born charges. A mode's diffusivity sums its couplings to the others by the heat flux, and we gave that sum's delta function a Gaussian's standard deviation of 1.2 meV, which is four spacings of the lower half of the modes. The modes have Bose–Einstein statistics, and the structure is frozen at every temperature. Anharmonicity, the long free paths of sound waves, any electrons' heat and a film's interfaces are left out.", "known_error": "It usually reads low, and it failed its check on films. For about 55 bulk oxide glasses at room temperature, it gave a median 0.8 of the measured value, and 0.65 to 1.1 for eight in ten. About a quarter of those were measured as diffusivities, which we multiplied by our own heat capacities. For 19 oxide and nitride films the median was 0.8 too, but that range was 0.5 to 1.6, and it predicted the changes between one laboratory's films no better than assuming none. In–Zn and In–Ga–Zn oxides read 0.45 to 0.75, and no oxide of Hf or Zr could be checked. Other temperatures are nearly unchecked, and the cold values can be much lower still, as Si₃N₄'s was at 100 K.", "at_300_k_w_per_m_k": 0.621, "along_x_y_and_z_at_300_k_w_per_m_k": [0.628, 0.605, 0.631], "by_temperature_w_per_m_k": {"100 K": 0.334, "150 K": 0.445, "200 K": 0.521, "250 K": 0.577, "300 K": 0.621, "400 K": 0.684, "500 K": 0.724, "600 K": 0.751}}, "dielectric_response": {"method": "Perturbation theory in r²SCAN+rVV10 by our DFT code, on a shifted 2×2×2 mesh, with the ions' part from the harmonic modes at Γ. One soft mode can dominate that part in a cell.", "known_error": "These weren't themselves checked against measurements. In 356 oxide cells both constants were a median 2% above those of a method in VASP, whose static constant erred by about 25% against measured oxides. That one was 1.6 to 1.8 times too high for five of nine films with much La or Zr, and only 0.4 to 0.6 of the four highest measured constants, those of Nb₂O₅, SrTa₂O₆, LaLuO₃ and a bismuth borate.", "electronic_dielectric_constant": 3.19, "static_dielectric_constant": 9.25, "mean_born_charges_e": {"O": -2.09, "Si": 3.73, "Ta": 5.68}}, "run_times": ["r²SCAN+rVV10 relaxation, perturbation theory with a field and Allen–Feldman sums in our DFT code (104 atoms): 588 s on 16 vCPUs (AMD EPYC)."]}